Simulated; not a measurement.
{"formula": "Hg2CdTe3", "space_group": "Cc", "property": "point defect", "of": {"defect": "Hg vacancy", "site": ["Hg", "4a", 0, 0.0832, 0]}, "method": {"name": "r²SCAN+rVV10 supercell at one k-point, searched from several starting structures in PBEsol, corrected for its size, and set against HSE06's band edges", "program": "VASP 6.6.1, with our DFT code for the band edges and the permittivity, and pydefect 0.10.1 for the correction", "known_error": "This sort of defect wasn't checked systematically, but donors' levels deeper than 0.1 eV were 0.4 eV from measured ones on average, and anion vacancies' 0.6 eV; formation energies were 0.5 eV off for Schottky and Frenkel pairs, nearly all in halides, and a like calculation of neutral oxygen vacancies was 0.8 eV off; those tests had no host whose gap r²SCAN closes."}, "notes": ["At a charge of 0 or above, the vacancy's holes can bond the anions around it in many ways. So further starting structures brought those anions together, or moved one towards the empty site. The most promising new structures, if any, were also relaxed in r²SCAN+rVV10, and count where it finds them clearly lower. A still lower one isn't ruled out.", "Only the nearest neighbours are listed, so longer bonds may be left out."], "caution": "Some of these results are doubtful; see the notes after them.", "values": {"host_band_gap_eV": 0.48, "stable_charges": [0, -2], "further_charges_may_be_stable": true, "transition_levels": [{"charges": "0/-2", "above_valence_band_eV": 0.12, "below_conduction_band_eV": 0.36}], "formation_energy_with_fermi_level_at_valence_band_top_eV": {"+2": 1.76, "0": 1.37, "-2": 1.61}, "formation_energy_with_fermi_level_in_mid_gap_eV": 1.13, "growth_for_these_energies": {"favours_the_defect": "most", "chemical_potentials_from_elements_at_0_K_eV": {"Hg": -0.32}, "in_equilibrium_with": ["elemental Te", "solid HgTe from the Materials Project"]}, "opposite_growth": {"chemical_potentials_from_elements_at_0_K_eV": {"Hg": 0.0}, "in_equilibrium_with": ["elemental Hg"], "adds_to_formation_energy_eV": 0.32}}, "structure": {"cell": {"a": 7.987, "b": 13.836, "c": 7.992, "beta": 109.48}, "sites": [["Hg", "4a", 0, 0.0832, 0], ["Hg", "4a", 0.0005, 0.25, 0.5005], ["Cd", "4a", -0.0003, 0.4166, 0.9997], ["Te", "4a", 0.3745, 0.4165, 0.1249], ["Te", "4a", 0.3755, 0.0829, 0.1256], ["Te", "4a", 0.3757, 0.2498, 0.6253]], "relaxed_in": "r²SCAN+rVV10", "starting_structure": "a calculated one from the Alexandria database"}, "ground_state": {"method": "r²SCAN+rVV10", "program": "our DFT code", "energy_above_hull_meV_per_atom": 4, "magnetic_order": "none"}, "notes_on_the_results": {"notes": ["Charges from +2 to −2 were calculated, in a supercell of 48 atoms whose images lie 12.2 Å apart. There, at one mean-value k-point, away from Γ, VASP relaxed 30 defect structures with PBEsol, and then, with r²SCAN+rVV10, the best at each charge that the defect held. A relaxation stops, often at its first step in the second functional, once it is predicted to gain under 4 meV more in the first or 8 meV in the second, and that gain is counted. One that runs out of steps may have up to 50 meV left. The size correction (after Kumagai and Oba) uses a static permittivity taken as 16.3 to 16.9 by axis. In our DFT code's perturbation theory with r²SCAN a polar vibration is too near zero in frequency to fix the permittivity, and that vibration is taken as real and very soft. That functional gives this crystal a direct gap of only 0.09 eV, so the permittivity is a rough one, from a coarse k-mesh that avoids the points of high symmetry. Of two sites it is on the one that is lowest at a charge of −2, by 0.01 eV in PBEsol. Its other charges were started only there, and on another site its levels may differ.", "Aligned by the mean electrostatic potential, HSE06's valence-band top lies 0.20 eV below r²SCAN+rVV10's, and its conduction-band bottom 0.23 eV above r²SCAN+rVV10's, whose gap is 0.05 eV with the supercell's settings. Since its bands meet or nearly do, r²SCAN+rVV10's edges needn't be the same states as HSE06's, so whatever rests on them is rough. Spin–orbit coupling is left out, and may narrow that gap by up to a few tenths of an eV. Unless it is said below, a deep level stays put while those edges move, so its depth changes by that edge's shift.", "The level (0/−2) takes more than one electron at once, but there the charge −1 lies 0.06 eV higher by a hydrogen-like estimate, so near that a negative U isn't shown. No positive state was found to be stable in the gap (though the crossing (+2/0) lies only 0.20 eV inside the valence band).", "At a charge of −2, its 4 nearest Te (at first 2.83 Å away) move about 0.35 Å inwards. At a charge of 0, one Te atom nearby moves 1.0 Å towards the site, and then has 1 Te at 2.84 Å, 1 Hg at 2.85 Å and 1 Cd at 2.87 Å, while one other Te atom moves 0.8 Å towards the site.", "At a charge of +2 it or the atoms near it can rearrange, but the best such structure that was found misses being stable by 0.40 eV where it comes nearest: one Te atom nearby moves 3.4 Å, into the empty site, and then has 3 Te at 2.91 to 2.96 Å.", "These energies put the crystal 4 meV per atom above its competing phases of other formulas, which is within the functional's error, so it is taken as level with them, which narrows the chemical potentials' range or fixes them.", "The remaining notes are on the crystal's structure and ground state.", "In r²SCAN+rVV10, a gap as narrow as this crystal's is often half the real one, or less."]}, "run_times": {"this_property": ["Our DFT code, r²SCAN single point (12 atoms, 3×3×3 k-mesh): 18 s on 4 vCPUs (AMD EPYC).", "Our DFT code, r²SCAN single point (12 atoms, 240 k-points): 31 s on 16 vCPUs (AMD EPYC).", "Our DFT code, r²SCAN single point with band energies, 3 runs (12 atoms, 5×5×5 k-mesh): from 20 s (bands at 5 k-points) to 43 s (bands at 193 k-points) on 16 vCPUs (AMD EPYC), summing to 84 s.", "Our DFT code, r²SCAN single point with band energies (12 atoms, 60 k-points, bands at 4 k-points): 46 s on 4 vCPUs (Intel Xeon Platinum 8259CL).", "Our DFT code, HSE06 single point (12 atoms, 36 k-points): 99 s on 32 vCPUs (AMD EPYC).", "Our DFT code, HSE06 single point with band energies (12 atoms, 36 k-points, bands at 5 k-points): 2.4 min on 32 vCPUs (Intel Xeon).", "Our DFT code, r²SCAN DFPT permittivity and Born charges with their ground state (12 atoms, 3×3×3 k-mesh): 9.7 min on 16 vCPUs (Intel Xeon).", "Our DFT code, r²SCAN DFPT Γ-point phonons with their ground state (12 atoms, 3×3×3 k-mesh): 31 min on 16 vCPUs (AMD EPYC).", "pydefect, finite-size charge corrections, 19 runs: 2 to 3 s each on 4 vCPUs (AMD EPYC), summing to 43 s.", "Its runs, timed or not, include those on the perfect crystal, and any on an element, but not those behind its hull of competing phases."]}}